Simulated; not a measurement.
{"formula": "CaGa2", "space_group": "P6_3/mmc", "property": "electric field gradients and quadrupole couplings", "method": {"name": "r²SCAN", "program": "dft", "known_error": "In our tests on 74 crystals, 83 quadrupole couplings of various elements lay typically 10% from the measured ones, and within 25% four times in five, though small ones can be far off."}, "notes": ["The gradients are for atoms at rest. Vzz is the tensor's principal value of largest size. A coupling is the size of eQVzz/h, for the isotope's tabulated quadrupole moment Q (Stone, IAEA, INDC(NDS)-0833, 2021)."], "caution": "Some of these results are doubtful; see the notes after them.", "values": {"sites": {"Ca": {"Vzz_1e21_V_per_m2": 0.31, "asymmetry": 0.0, "isotope": "43Ca", "quadrupole_coupling_size_MHz": 0.309, "highest_NQR_line_MHz": 0.066}, "Ga": {"Vzz_1e21_V_per_m2": 4.25, "asymmetry": 0.0, "Vzz_axis": "along c", "isotope": "69Ga", "quadrupole_coupling_size_MHz": 17.6, "highest_NQR_line_MHz": 8.79}}}, "structure": {"cell": {"a": 4.443, "c": 7.366}, "sites": [["Ca", "2b", 0, 0, 0.25], ["Ga", "4f", "1/3", "2/3", 0.0432]], "relaxed_in": "r²SCAN", "starting_structure": "a calculated one from the Materials Project"}, "measured": ["The measured quadrupole coupling of its Ga atoms is 18.3 MHz, for ⁶⁹Ga, by nuclear magnetic resonance, on a powder (Haarmann et al., Chemistry – A European Journal, 2009)."], "ground_state": {"method": "r²SCAN", "program": "dft", "energy_above_hull_meV_per_atom": 0, "magnetic_order": "none"}, "notes_on_the_results": {"notes": ["By Löwdin's projections, Ga's p orbital along the axis of Vzz holds 0.72 electrons, and the two across it 0.79 each on average. These counts move charge from anions to cations, so they compare only between sites with like neighbours, and to about 0.03 electron. So small an imbalance says little about the gradient.", "At Ca, a coarser mesh of k-points may change the gradient by up to a quarter, or by 0.04 × 10²¹ V/m² where it is small."]}, "run_times": {"this_property": ["r²SCAN single point with electric field gradients (6 atoms, 3,971 k-points): 8 s on 16 vCPUs (Intel Xeon).", "r²SCAN single point with electric field gradients (6 atoms, 1,764 k-points): 7 s on 4 vCPUs (AMD EPYC).", "r²SCAN single point (6 atoms, 847 k-points): 7 s on 4 vCPUs (AMD EPYC).", "Together these used 3.1 vCPU-minutes."]}}